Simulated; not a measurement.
{"formula": "Y4SnC2S", "space_group": "P-6m2", "property": "Mössbauer parameters", "of": {"nucleus": "119Sn"}, "method": {"name": "r²SCAN", "program": "dft", "known_error": "In our tests its isomer shifts missed 27 measured ones by 0.12 mm/s on average, and its splittings were typically a quarter off, and too large for tin(II)."}, "notes": ["The parameters are for atoms at rest. Velocities are for the γ ray of 23.87 keV. The splitting has the sign of eQVzz, for the excited level's tabulated quadrupole moment Q of −132 mb (Stone, IAEA, INDC(NDS)-0833, 2021).", "The isomer shift is against CaSnO₃ or SnO₂, from the density at the nucleus by a straight line that is fitted to the measured shifts of 27 sites. How well it ranks similar crystals hasn't been tested.", "Spin–orbit coupling is left out, which can move the gradients at and beside Sn. In our tests it moved some heavy elements' by next to nothing, and Bi's in Bi₂Se₃ by over half."], "structure": {"cell": {"a": 3.675, "c": 14.311}, "sites": [["Y", "2g", 0, 0, 0.3681], ["Y", "2h", "1/3", "2/3", 0.1809], ["Sn", "1a", 0, 0, 0], ["C", "2i", "2/3", "1/3", 0.2732], ["S", "1d", "1/3", "2/3", 0.5]], "relaxed_in": "r²SCAN", "starting_structure": "a calculated one from the Open Quantum Materials Database"}, "values": {"sites": {"Sn": {"isomer_shift_mm_per_s": 2.29, "quadrupole_splitting_mm_per_s": 3.37, "Vzz_1e21_V_per_m2": -40.7, "asymmetry": 0, "Vzz_axis": "along c"}}}, "ground_state": {"method": "r²SCAN", "program": "dft", "energy_above_hull_meV_per_atom": 54, "magnetic_order": "none"}, "notes_on_the_results": {"notes": ["By Löwdin's projections, Sn's valence shell holds 1.54 s and 2.88 p electrons, of which the p orbital along the axis of Vzz holds 1.31 electrons, and the two across it 0.78 each on average. These counts move charge from anions to cations, so they compare only between sites with like neighbours, and to about 0.03 electron. In our tests such counts followed large changes of a gradient, but not always those of about 10%. In a few test crystals an s electron was worth about +3.6 mm/s of shift, and a p electron −0.4."]}, "run_times": {"this_property": ["r²SCAN single point with electric field gradients (8 atoms, 2,904 k-points): 7 s on 16 vCPUs (AMD EPYC).", "r²SCAN single point with electric field gradients (8 atoms, 1,445 k-points): 25 s on 4 vCPUs (Intel Xeon).", "r²SCAN single point (8 atoms, 784 k-points): 36 s on 4 vCPUs (Intel Xeon).", "Together these used 5.9 vCPU-minutes."]}}